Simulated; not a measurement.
{"formula": "Sc4IrAl3", "space_group": "Pmmm", "property": "Mössbauer parameters", "of": {"nucleus": "193Ir"}, "method": {"name": "r²SCAN", "program": "dft", "known_error": "These runs use's own PAW data, which differ from the ground state's."}, "notes": ["Spin–orbit coupling is left out, which can move the gradients at and beside Ir. In our tests it moved some heavy elements' by next to nothing, and Bi's in Bi₂Se₃ by over half.", "Where the asymmetry is near 1, the signs and Vzz's axis say little."], "structure": {"cell": {"a": 3.5, "b": 4.622, "c": 9.118}, "sites": [["Sc", "1a", 0, 0, 0], ["Sc", "1c", 0, 0, 0.5], ["Sc", "2r", 0, 0.5, 0.2351], ["Ir", "1f", 0.5, 0.5, 0], ["Al", "1h", 0.5, 0.5, 0.5], ["Al", "2s", 0.5, 0, 0.2491]], "relaxed_in": "r²SCAN", "starting_structure": "a calculated one from the Alexandria database"}, "values": {"sites": {"Ir": {"isomer_shift_mm_per_s": 1.45, "quadrupole_splitting_mm_per_s": -2.21, "Vzz_1e21_V_per_m2": -12.9, "asymmetry": 0.84, "Vzz_axis": "along b"}}}, "ground_state": {"method": "r²SCAN", "program": "dft", "energy_above_hull_meV_per_atom": 41, "magnetic_order": "none"}, "notes_on_the_results": {"notes": ["The parameters are for atoms at rest. Velocities are for the γ ray of 73 keV. The splitting has the sign of eQVzz, for the ground level's tabulated quadrupole moment Q of +751 mb (Stone, IAEA, INDC(NDS)-0833, 2021).", "By Löwdin's projections in the DFT code, Ir's d orbitals hold 8.06 electrons, and dxy + dx²−y² − (dxz + dyz)/2 − dz² is +0.05, with z along the axis of Vzz. These counts move charge from anions to cations, so they compare only between sites with like neighbours, and to about 0.03 electron. A positive imbalance makes Vzz more positive, but uneven p orbitals, which aren't counted, often outweigh it.", "The isomer shift is against Ir metal, from the density at the nucleus by a straight line that is fitted to the measured shifts of 7 sites. So few sites make the known error itself unsure, and five of them are complex ions, which we calculated in salts of our own choice."]}, "run_times": {"this_property": ["r²SCAN single point with electric field gradients (8 atoms, 2,652 k-points): 2.3 min on 4 vCPUs (Intel Xeon).", "r²SCAN single point with electric field gradients on a coarser k-mesh as a check (8 atoms, 1,296 k-points): 76 s on 4 vCPUs (Intel Xeon).", "r²SCAN single point (8 atoms, 576 k-points): 38 s on 4 vCPUs (Intel Xeon).", "Together these used 17 vCPU-minutes."]}}